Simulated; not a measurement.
{"fragment": "H2", "formula": "H2", "covered_by": "(EtCp)*, 2 in the cell, or 1.3 a nm²", "abbreviations": {"EtCp": "ethylcyclopentadienyl, C7H9"}, "face": "Ru(0001)", "about": "Part of a network of reactions for the thermal atomic layer deposition of Ru on itself. The slab was cut from the crystal at rev-vdW-DF2's lattice (a = 2.711, c = 4.276 Å), and is 6.4 Å thick, with its lowest 50% of atoms held. In rev-vdW-DF2's tests of this slab with Cl, CO and an adatom, a finer k-mesh than the energies' moved an energy of adsorption by up to 0.01 eV (0.5%), a wider cell (where the site was the same) by 0.01 eV (0.6%), and more held layers by 0.07 eV (3.3%), where the percentages are of those energies' mean size.", "method": "Plane-wave PAW DFT in our DFT code. rev-vdW-DF2 made the structures and vibrations, from starts that learned potentials proposed, and r²SCAN+rVV10, optB88-vdW and RPBE are single points on those structures. optB88-vdW is close kin to rev-vdW-DF2, so their agreement shows little. RPBE has no dispersion, so it binds large fragments too weakly, to the slab and to each other. A star marks what is adsorbed. Energies are electronic, with no zero-point energy unless they say so. PET-MAD ran with D3 dispersion. The slab is Ru100, with its lowest 50 atoms held, in a cell of 1.59 nm² by 25 Å, with a dipole correction. Its k-mesh is 2×2 shifted for structures and 3×3 shifted for energies, which are extrapolated from a Gaussian smearing of 0.2 eV. Each energy had a search for lower electronic states. rev-vdW-DF2's also tested for a magnet, and the other methods have spin only where it found one. In a bond or a structure the slab's atoms are marked (s) and the layer's (l), and z is from the slab's highest atom under the layer alone. Atoms count as bonded within 1.22 times the sum of their covalent radii plus 0.1 Å, and hollows of different stacking aren't told apart. Wavenumbers are with the slab held still, so by the reduced mass the stretch of a bond to one of its atoms is too low, by up to about half where that atom is much the lighter. The layer is held still too, so the stretch of a heavy atom's bond to one of its light atoms can be several times too low. The layer's copies are spectators, and whatever the equation names is added to them. Every structure has that same count, which stay whole on the slab but are arranged anew, and its energy is taken against the layer alone, as its own search arranged it, which needn't be the lowest way. What is added can squeeze the spectators into the rest of a small cell, which can cost more than on a wide face at this coverage. Only a metal atom that is added, bare or in a complex, may bond to spectators, and not if one of its ligands is their like. Any other bond to one counts as another species, and so as another step. Whether such a layer would form, or last at a process's temperature, isn't tested here.", "the_layer_alone_in_rev-vdW-DF2": {"copies_by_their_bonds": {"C to 1 Ru (×5)": 2}}, "known_errors": ["Against 9 binding energies of H, O and small molecules on Ru, Rh and Ir, derived from measurements, the mean absolute error was 0.33 eV (29% of the mean size) in rev-vdW-DF2, 0.49 (43%) in r²SCAN+rVV10, 0.33 (29%) in optB88-vdW and 0.29 (25%) in RPBE. In rev-vdW-DF2, all of them were too strong. RPBE's error is mostly that of NH₃ and two alkanes, which it binds too weakly or not at all. In rev-vdW-DF2, 7 differences between them of over 0.2 eV (0.61 on average) were 25% off, and 100% had the right sign. So rev-vdW-DF2 missed our pass mark (0.2 eV and 25%, with differences under 50% off and 85% right in sign). Trends between faces are barely tested. No measured case had a halogen, a precursor or a large ligand, or was on Mo or a compound.", "That check is of clean faces. Among spectators only two values were checked, water's binding among O on Ru and CO's barrier to burning among O on Rh (with 0.44 of a layer, against the measured 0.5), and the mean absolute error was 0.18 eV (20% of the mean size) in rev-vdW-DF2, 0.33 (37%) in r²SCAN+rVV10, 0.18 (21%) in optB88-vdW and 0.27 (30%) in RPBE. These are too few for a pass.", "A lower arrangement may exist. A fragment that is no step's reactant has seldom had such a start.", "Of 161 random states and tops on covered faces, a search twice as long from another seed found one lower by over 0.1 eV for 29 (18%), by 1.12 eV at most, and only a higher one for 25. It found one for 1 of the 2 that had none.", "In 14 random cases with no spin in the narrower cells, VASP's r²SCAN+rVV10 gave the saddles' heights over their two ends within 0.008 eV of this program's on average (1.0% of their mean size), and 0.04 eV at worst."], "search": "The learned potential PET-MAD relaxed 56 starts, and then 32 changes to the lowest. The starts brought the free molecule down onto the layer or into a hole in it, or took its poses from the clean face, so a lower form may lie behind a barrier. Another learned potential relaxed the lowest again. DFT relaxed 5 of the proposed structures.", "reaction": "H2(g) → H2*", "its_energy_eV": {"covered": {"rev-vdW-DF2": -0.49, "r²SCAN+rVV10": -0.66, "optB88-vdW": -0.41, "RPBE": -0.26, "range": "0.40 eV, 88% of their mean size (0.25 eV without RPBE)", "signs": "agree"}, "clean": {"rev-vdW-DF2": -0.52, "r²SCAN+rVV10": -0.69, "optB88-vdW": -0.44, "RPBE": -0.28}}, "rise_from_the_clean_face_eV": {"rev-vdW-DF2": 0.03, "r²SCAN+rVV10": 0.03, "optB88-vdW": 0.03, "RPBE": 0.02, "range": "0.01 eV, of values near zero (0.00 eV without RPBE)", "signs": "too near zero to tell"}, "entrance": "PET-MAD pressed the molecule through the layer onto the slab and lifted it off in several ways, and DFT relaxed only the highest point of the lowest one or two, with the height of its centre held and springs that keep its bonds from stretching far, which can raise it. A point whose layer then moved by over 0.8 Å is passed over, so the easiest way in may be lower. It lay 3.2 Å from the slab, and at -0.01 eV against the free molecule in rev-vdW-DF2. So no clear barrier over the gas was seen, but the potential may hide one further in.", "in_rev-vdW-DF2": {"bonded": "H to 1 Ru (×2)", "bonded_on_the_clean_face": "H to 1 Ru (×2)", "bonds_to_the_slab_Å": {"H1–Ru(s)": [1.72], "H2–Ru(s)": [1.72]}, "own_bonds_Å": {"H1–H2": 0.95}, "bader_charge_e": -0.08, "bader_charges_e": {"H1": -0.05, "H2": -0.04}, "work_function_eV": {"the_layer_alone": 4.08, "with_it": 4.01}, "wavenumbers_cm-1": "139 266 323 792 1765 2122", "to_the_nearest_spectators_Å": ["H1–H(l) 3.34", "H2–H(l) 4.57"], "structure_Å": "H1 0.00 0.00 1.65; H2 0.61 0.73 1.62; Ru(s) 0.27 0.31 -0.02; H(l) -0.01 -3.22 2.52; H(l) 4.06 -2.18 2.33"}, "notes": ["Some of the clean face's values are from a cell of another width."], "doubts": ["Some of these results are doubtful; see the notes after them."], "notes_on_the_results": {"doubts": ["In rev-vdW-DF2 1 of 5 starts of H2* didn't stay as they were. The lowest of those became 2 H*, 0.72 eV below the given state, which may be short-lived.", "On PET-MAD 9 of 40 starts of H2* on the clean face broke up, so it may split as it lands. Its state is only the lowest that stayed whole."]}, "run_times": ["a search for a fragment's layers with the learned potential PET-MAD (244 atoms): 4,527 s on 16 vCPUs (AMD EPYC).", "anneals by molecular dynamics, and relaxations with a learned potential, and not DFT (132 atoms): 118 s on one shared H100.", "relaxations with a learned potential, and not DFT, 2 runs (132 to 134 atoms): 2 s each on one shared H100.", "rev-vdW-DF2 relaxation of a slab in our DFT code, 9 runs (132 to 134 atoms): 571 to 2,458 s each on 16 vCPUs (AMD EPYC, Intel Xeon).", "rev-vdW-DF2 single point on a slab in our DFT code, with a search for lower electronic states, 5 runs (132 to 134 atoms): 70 to 1,843 s each on 16 vCPUs (AMD EPYC, Intel Xeon).", "a search for a fragment's poses with the learned potential PET-MAD (102 atoms): 235 s on 16 vCPUs (AMD EPYC).", "a search for a fragment's poses among spectators with the learned potential PET-MAD (134 atoms): 1,124 s on 16 vCPUs (AMD EPYC).", "r²SCAN+rVV10 single point on a slab in our DFT code, with a search for lower electronic states, 3 runs (132 to 134 atoms): 370 to 1,544 s each on 16 vCPUs (AMD EPYC, Intel Xeon).", "optB88-vdW single point on a slab in our DFT code, with a search for lower electronic states, 3 runs (132 to 134 atoms): 115 to 393 s each on 16 vCPUs (AMD EPYC, Intel Xeon).", "RPBE single point on a slab in our DFT code, with a search for lower electronic states, 3 runs (132 to 134 atoms): 130 to 206 s each on 16 vCPUs (Intel Xeon).", "rev-vdW-DF2 force constants of an adsorbate by finite differences in our DFT code (134 atoms): 389 s on 16 vCPUs (AMD EPYC).", "rev-vdW-DF2 relaxation with a molecule's height held in our DFT code, with the learned potential PET-MAD choosing the steps, 2 runs (134 atoms): 264 to 381 s each on 16 vCPUs (AMD EPYC)."]}